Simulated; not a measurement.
{"property": "core-level binding energies and their shifts (XPS)", "surface": "bare Cu₂O(111)", "species": "pyridine (pyridine), adsorbed whole. Its N is bonded to 1 Cu of the surface.", "structure_from": "r²SCAN+rVV10 in our DFT code relaxed it, after a search with a learned potential. It's the lowest structure found in which the adsorbate stays whole, and its reactions, which may lead lower, weren't searched for. In that functional it lies at -1.82 eV from the clean slab and the free adsorbate.", "series": ["Core levels after adsorption of aromatic rings on bare Cu₂O(111), changing the ring", "Core levels after adsorption of pyridine on bare oxides, changing the oxide"], "slab": "The slab was cut from the bulk crystal, with 4 trilayers, of which the lowest 2 are held. Its back is bare and relaxed. Here its cell has 32 O, 64 Cu, 5 C, N and 5 H in all, on 1.24 nm², which makes 0.81 of the added species per nm². This is the stoichiometric face, whose singly bonded Cu have sunk sideways, 1.6 Å from their sites, and move easily. A face without them may be more stable, and wasn't tried. The clean face is metastable, as a rearranged form of a slab of 96 atoms lies about 0.1 eV lower in r²SCAN+rVV10.", "definition": "A binding energy is the energy that takes one electron out of that atom's core shell, with the other electrons relaxed and the nuclei held, as in the main line of an X-ray photoelectron spectrum (XPS). It counts from the clean face's vacuum level, with the substrate's own lines held where they are on the clean face, as spectra are aligned in practice. A measured spectrum counts from the sample's Fermi level, and so lies several eV lower, so it's the distances between the lines here, the substrate's included, that compare with one. A shift is this line less the other, so that a positive one is a higher binding energy. Its initial-state part is the change in the depth of the shell's Kohn–Sham level without a hole, and its final-state part is the rest, which is negative where the hole is better screened. Satellites, multiplets and vibrations are left out.", "method": "Plane-wave PAW DFT in VASP 6.6.1, in r²SCAN, HSE06 and PBEsol, all on that one structure, with a cutoff of 450 eV, real-space projectors, Gaussian smearing of 0.05 eV, the Γ point, and the Coulomb kernel cut off across the vacuum. The PAW files are O, Cu, C, N_GW and H. Each energy is the difference of two self-consistent total energies, with and without the hole (ΔSCF). The hole is spherical and has no spin, and the rest of the core is frozen. The runs have no spin. The electron leaves the slab. Our own classical correction turns the thin slab, with a hole in every cell, into a thick solid with one hole. It treats the hole as a charge in a layered dielectric (after Komsa and Pasquarello, Phys. Rev. Lett. 110, 095505, 2013), whose permittivity is the slab's own answer to a field in r²SCAN. With a hole the bands' fillings are held, with few or no empty bands, so VASP's warnings of too few bands and of their order are expected. The energy is minimised until a step gains under 3 meV, or for at most 16 steps (twice, if those still gain over 30), in PBEsol from the ground state's orbitals, and then in each other functional from the last one's. That aims at the state which grows out of the ground state, though where the hole pulls an empty level down, electrons can drift into it. Charges are Bader's, from critic2, and count the hole's own. They're only a rough guide to a shift, since a hole makes its atom's basin swell, and the border between two atoms of one element moves easily. So a species' gain of Bader electrons overstates what the hole draws from the slab, most of all where its atom is bonded to the surface. A bond here is a distance within about 0.4 Å of the sum of two covalent radii.", "scale": "The calculation gives only differences, so each functional is made to match one measured line of each element, which no shift depends on: N 1s at 405.52 eV in NH3 gas (as given by Jana and Herbert, 2023); C 1s at 290.84 eV in CH4 gas (as given by Wang and Chong, 2025); Cu 2p3/2 at 932.7 eV from the Fermi level in copper (as given by the X-Ray Data Booklet), with HSE06 made to match r²SCAN on Cu(hfac)(vtms) gas instead; O 1s at 539.9 eV in H2O gas (as given by Ozaki et al., 2016). ", "known_errors": "Our lab check was on OH, water and small molecules on oxides, half of them on TiO₂. r²SCAN missed 14 measured shifts between two lines of one element in one sample by 0.30 eV on average, or 11% of their mean size (HSE06 by 0.31 eV and PBEsol by 0.29 eV), and by 1.1 at most, and had the right sign in 14 of the 14 of 0.2 eV or more. It missed 4 distances between lines of unlike elements by 0.34 eV on average, or 0.16% (HSE06 by 0.26 eV and PBEsol by 0.53 eV), and by 0.5 at most. That met our own marks. It had no case like this one, with such a species on this sort of substrate, so these values' errors may be larger. A transition metal's own line in a compound is less sure: r²SCAN missed 6 measured shifts of Ti, Cr, Fe and Co between gases by 0.45 eV on average, or 18% (HSE06 by 0.30 eV). The scale of Cu is set in a metallic crystal, and carries over to other materials less well. On such scales r²SCAN's binding energies of gases were off from measurements by -0.1 to +0.1 eV for Sn, -1.2 to -0.3 eV for Ti, -1.1 to -0.3 eV for Cr, +0.3 to +0.4 eV for Fe and +0.2 to +0.9 eV for Co (at most 0.3%), and no other element was tested. A distance between such a line and another element's has that error too, and shifts between like compounds should be surer. On the molecules by which we chose the PAW files, r²SCAN's shifts differed on average from those of all-electron PySCF, whose whole core relaxes, by 0.04 eV for N (1%; 8 molecules; 0.02 eV in the final-state part alone), 0.05 eV for C (1%; 10 molecules; 0.03 eV in the final-state part alone), 0.09 eV for Cu (16%; 3 molecules; 0.10 eV in the final-state part alone) and 0.03 eV for O (2%; 8 molecules; 0.05 eV in the final-state part alone). In tests on a few insulators and semiconductors, a line moved by 0.03 eV on average and 0.16 at most with the holes twice as far apart, at the same coverage (21 holes, in PBEsol); by 0.03 eV on average and 0.10 at most with a thicker slab (9 holes, in PBEsol); by 0.01 eV on average and 0.08 at most with a finer k-mesh (15 holes, in PBEsol); by 0.03 eV on average and 0.13 at most with a cutoff of 600 eV and exact projectors (9 holes, in r²SCAN). Between our thin slabs of one compound, the distance of the substrate's own lines from each other varies by up to about 0.4 eV (0.7 in SrTiO₃). No shift of a surface species from a free molecule was checked against measurements, and such a one also has the error of the face's vacuum level. The lines are for this coverage, and include the field of the species in the other cells. In three PBEsol tests outside metals, a quarter of the coverage moved a line by 0.14 to 0.37 eV, or 14 to 27% of the species' change to the vacuum level. A line also depends on its structure: bonds 0.02 Å shorter moved one molecule's Hf 4f by 0.22 eV.", "doubts_on_the_structure": ["Its slab is in a rearranged form, 0.1 eV below that of the clean face whose lines are given here, and its energy counts from that lower one."], "substrate": {"about": "Its own lines are of a hole on one atom near the clean slab's middle, which is only 4 Å under its outermost atoms, moved by their initial-state shifts to the mean of that element's atoms there.", "binding_energy_eV": {"Cu 2p3/2": {"r²SCAN": 937.39, "HSE06": 937.46, "PBEsol": 937.4}, "O 1s": {"r²SCAN": 535.73, "HSE06": 535.67, "PBEsol": 536.01}}, "standard_deviation_of_those_atoms'_levels_in_r²SCAN_eV": {"Cu": 0.1, "O": 0.0}, "electronic_permittivity_in_the_slab's_middle_in_r²SCAN": 9.8, "change_of_the_vacuum_level_from_the_clean_face's_in_r²SCAN_eV": -1.42}, "lines": [{"line": "N 1s", "atom": "N1", "which_is": "N in pyridine, bonded to 2 C, and to Cu of the surface", "atoms_like_it_with_itself": 1, "bond_lengths_ang": {"C": [1.35, 1.35], "surface Cu": [1.88]}, "height_over_the_clean_face's_outermost_heavy_atom_ang": 1.3, "rerun": "So r²SCAN and HSE06 were run again from r²SCAN's own ground state, which stops sooner, with less of that transfer, and those are the values here. Where a transfer is real, the first value may be the better one. PBEsol's correction for the images takes the new dipole too. At first r²SCAN gave 405.10 eV.", "doubt": "Its energy was slow to settle, probably as electrons drifted into a level that the hole pulls down. So every functional's value may include some or all of that transfer, and a measured line may be split, or lie higher. ", "binding_energy_eV": {"r²SCAN": 405.45, "HSE06": 405.58, "PBEsol": 405.52}, "shifts": [{"from": "free pyridine's N bonded to 2 C", "eV": {"r²SCAN": 0.87, "HSE06": 0.97, "PBEsol": 0.83}, "initial-state_part_in_r²SCAN_eV": 2.97, "final-state_part_in_r²SCAN_eV": -2.1}], "in_r²SCAN": {"bader_charge_without_and_with_the_hole_e": [-1.3, -1.2], "species'_gain_of_bader_electrons_with_the_hole": 0.38, "correction_for_the_hole's_images_already_included_eV": 2.64}}, {"line": "C 1s", "atom": "C2", "which_is": "C in pyridine, bonded to H, N and C", "atoms_like_it_with_itself": 2, "bond_lengths_ang": {"H": [1.09], "N": [1.35], "C": [1.38]}, "height_over_the_clean_face's_outermost_heavy_atom_ang": 2.1, "rerun": "So r²SCAN and HSE06 were run again from r²SCAN's own ground state, which stops sooner, with less of that transfer, and those are the values here. Where a transfer is real, the first value may be the better one. PBEsol's correction for the images takes the new dipole too. At first r²SCAN gave 290.97 eV.", "doubt": "Its energy was slow to settle, probably as electrons drifted into a level that the hole pulls down. So every functional's value may include some or all of that transfer, and a measured line may be split, or lie higher. ", "binding_energy_eV": {"r²SCAN": 291.25, "HSE06": 291.47, "PBEsol": 291.23}, "shifts": [{"from": "free pyridine's C bonded to H, N and C", "eV": {"r²SCAN": -0.09, "HSE06": 0.07, "PBEsol": -0.17}, "initial-state_part_in_r²SCAN_eV": 1.79, "final-state_part_in_r²SCAN_eV": -1.88}], "in_r²SCAN": {"bader_charge_without_and_with_the_hole_e": [0.45, -0.72], "species'_gain_of_bader_electrons_with_the_hole": 0.31, "range_of_the_like_atoms'_initial-state_shifts_from_this_one_eV": [0.0, 0.07], "correction_for_the_hole's_images_already_included_eV": 2.75}}, {"line": "C 1s", "atom": "C3", "which_is": "C in pyridine, bonded to H and 2 C", "atoms_like_it_with_itself": 3, "bond_lengths_ang": {"H": [1.08], "C": [1.38, 1.39]}, "height_over_the_clean_face's_outermost_heavy_atom_ang": 3.3, "rerun": "So r²SCAN and HSE06 were run again from r²SCAN's own ground state, which stops sooner, with less of that transfer, and those are the values here. Where a transfer is real, the first value may be the better one. PBEsol's correction for the images takes the new dipole too. At first r²SCAN gave 290.59 eV.", "doubt": "Its energy was slow to settle, probably as electrons drifted into a level that the hole pulls down. So every functional's value may include some or all of that transfer, and a measured line may be split, or lie higher. ", "binding_energy_eV": {"r²SCAN": 290.8, "HSE06": 290.98, "PBEsol": 290.81}, "shifts": [{"from": "free pyridine's C bonded to H and 2 C (the one at 290.70 eV in r²SCAN, 1.39 and 1.39 Å from its heavy neighbours)", "eV": {"r²SCAN": 0.1, "HSE06": 0.24, "PBEsol": 0.0}, "initial-state_part_in_r²SCAN_eV": 1.67, "final-state_part_in_r²SCAN_eV": -1.57}], "in_r²SCAN": {"bader_charge_without_and_with_the_hole_e": [0.13, -1.24], "species'_gain_of_bader_electrons_with_the_hole": 0.29, "range_of_the_like_atoms'_initial-state_shifts_from_this_one_eV": [-0.01, 0.28], "correction_for_the_hole's_images_already_included_eV": 2.88}}, {"line": "Cu 2p3/2", "atom": "Cu4", "which_is": "surface Cu bonded to O, and to N of the species", "atoms_like_it_with_itself": 1, "bond_lengths_ang": {"O": [1.84], "species N": [1.88]}, "height_over_the_clean_face's_outermost_heavy_atom_ang": -0.5, "binding_energy_eV": {"r²SCAN": 937.92, "HSE06": 937.98, "PBEsol": 937.92}, "shifts": [{"from": "the substrate's own line", "eV": {"r²SCAN": 0.53, "HSE06": 0.52, "PBEsol": 0.52}, "initial-state_part_in_r²SCAN_eV": 0.23, "final-state_part_in_r²SCAN_eV": 0.3}], "in_r²SCAN": {"bader_charge_without_and_with_the_hole_e": [0.54, 1.11], "correction_for_the_hole's_images_already_included_eV": 2.35}}], "agreement_of_the_functionals": {"shifts_whose_sign_they_agree_on": 2, "shifts_whose_sign_they_disagree_on": 0, "other_shifts_within_0.1_eV_of_zero_in_one_or_more": 2, "their_mean_span": "0.15 eV, or 39% of the shifts' mean size"}, "clean_face's_top_atoms'_binding_energies_in_r²SCAN_eV": ["Cu bonded to 2 O, 0.7 Å deep: 937.66", "Cu bonded to O, 1.2 Å deep: 937.54"], "structure": {"about": "In Å, with z along the outward normal. The atoms with lines are numbered, and the rest of the species and the slab's nearest atoms follow.", "cell_ang": [[11.965, 0.0, 0.0], [-5.982, 10.362, 0.0], [0.0, 0.0, 24.0]], "atoms": ["N1 0.00 0.00 0.00", "C2 -0.95 -0.61 0.74", "C3 1.18 0.53 2.01", "Cu4 -0.09 0.09 -1.87", "C 0.20 -0.10 2.77", "C -0.88 -0.68 2.12", "C 1.04 0.56 0.64", "H 0.28 -0.14 3.85", "H -1.66 -1.18 2.66", "H -1.78 -1.05 0.19", "H 1.78 1.05 0.01", "H 2.04 1.00 2.47", "O -0.21 0.23 -3.71", "O -3.16 -1.99 -1.33", "Cu 3.12 0.34 -2.14", "Cu -1.59 -2.55 -2.04", "Cu 1.27 2.74 -2.12", "Cu -3.33 -0.33 -2.05", "Cu -1.77 2.39 -1.93", "Cu 1.67 -2.14 -2.12", "O 3.00 2.17 -2.39", "Cu 1.34 -0.52 -4.41", "Cu -1.68 -0.65 -4.43", "O 3.16 -1.33 -1.47", "Cu -0.22 1.94 -4.43", "O -0.30 3.21 -1.33", "O 0.13 -3.13 -2.39", "O -3.30 1.48 -2.42"]}, "run_times": ["the ground state of a slab in VASP, in PBEsol and then r²SCAN and then HSE06, with its answer to a field (107 atoms): 2,278 s on 16 vCPUs (Intel Xeon).", "a core hole of a slab in VASP, in PBEsol and then r²SCAN and then HSE06, 4 runs (107 atoms): 2,004 to 2,483 s each on 16 vCPUs (AMD EPYC, Intel Xeon).", "a core hole of a slab in VASP, in r²SCAN and then HSE06, 3 runs (107 atoms): 1,919 to 2,555 s each on 16 vCPUs (AMD EPYC, Intel Xeon)."]}